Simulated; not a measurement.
{"formula": "La6Ge2SiTe3", "space_group": "C2/m", "property": "electric field gradients and quadrupole couplings", "method": {"name": "r²SCAN+rVV10", "program": "dft", "known_error": "In our tests on 74 crystals, 83 quadrupole couplings of various elements lay typically 10% from the measured ones, and within 25% four times in five, though small ones can be far off."}, "notes": ["The gradients are for atoms at rest. Vzz is the tensor's principal value of largest size. A coupling is the size of eQVzz/h, for the isotope's tabulated quadrupole moment Q (Stone, IAEA, INDC(NDS)-0833, 2021). A site's number counts its element's sites in the structure's order.", "Spin–orbit coupling is left out, which can move the gradients at and beside Te. In our tests it moved some heavy elements' by next to nothing, and Bi's in Bi₂Se₃ by over half."], "caution": "Some of these results are doubtful; see the notes after them.", "values": {"sites": {"La1": {"Vzz_1e21_V_per_m2": 0.36, "asymmetry": 0.52, "Vzz_axis": "at 64° to its shortest bond (to Si)", "isotope": "139La", "quadrupole_coupling_size_MHz": 1.79, "highest_NQR_line_MHz": 0.373}, "La2": {"Vzz_1e21_V_per_m2": 0.3, "asymmetry": 0.04, "Vzz_axis": "at 57° to its shortest bond (to Ge)", "isotope": "139La", "quadrupole_coupling_size_MHz": 1.52, "highest_NQR_line_MHz": 0.325}, "La3": {"Vzz_1e21_V_per_m2": 0.36, "asymmetry": 0.21, "Vzz_axis": "at 60° to its shortest bond (to Si)", "isotope": "139La", "quadrupole_coupling_size_MHz": 1.81, "highest_NQR_line_MHz": 0.385}, "Ge": {"Vzz_1e21_V_per_m2": 1.05, "asymmetry": 0.1, "isotope": "73Ge", "quadrupole_coupling_size_MHz": 4.99, "highest_NQR_line_MHz": 0.831}, "Si": {"Vzz_1e21_V_per_m2": 0.42, "asymmetry": 0.23}, "Te1": {"Vzz_1e21_V_per_m2": -1.24, "asymmetry": 0.06}, "Te2": {"Vzz_1e21_V_per_m2": -1.2, "asymmetry": 0.02}}}, "structure": {"cell": {"a": 19.771, "b": 4.481, "c": 9.097, "beta": 104.41}, "sites": [["La", "4i", 0.1606, 0, 0.0975], ["La", "4i", 0.1724, 0, 0.5688], ["La", "4i", 0.4944, 0, 0.765], ["Ge", "4i", 0.3334, 0, 0.6668], ["Si", "2a", 0, 0, 0], ["Te", "2c", 0, 0, 0.5], ["Te", "4i", 0.3332, 0, 0.1667]], "relaxed_in": "r²SCAN+rVV10", "starting_structure": "a calculated one from the Alexandria database"}, "ground_state": {"method": "r²SCAN+rVV10", "program": "dft", "energy_above_hull_meV_per_atom": 15, "magnetic_order": "none"}, "notes_on_the_results": {"notes": ["At La1, a coarser mesh of k-points changes the gradient by 10%.", "At La2, a coarser mesh of k-points changes the gradient by 11%.", "At La3, a coarser mesh of k-points changes the gradient by 8%.", "At Ge, Si, Te1 and Te2, a coarser mesh of k-points may change the gradient by up to a quarter, or by 0.04 × 10²¹ V/m² where it is small.", "The remaining notes are on the crystal's structure and ground state.", "The ground state's bands, in r²SCAN+rVV10, touch or overlap only slightly, and that functional can close a real gap."]}, "run_times": {"this_property": ["r²SCAN+rVV10 single point with electric field gradients, 2 runs (12 atoms): 24 s (270 k-points) and 31 s (525 k-points) on 16 vCPUs (AMD EPYC)."]}}